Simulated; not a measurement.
{"formula": "SrPd2Sb2", "space_group": "I4/mmm", "property": "band gap", "method": {"name": "HSE06, without phonons or spin–orbit coupling, but for the values that name the coupling", "program": "dft", "known_error": "In our tests HSE06 closed several narrow gaps, of up to 0.3 eV, and an optical one of 0.75 eV. A zero can also be false where the real crystal has a lower symmetry."}, "notes": ["The remaining notes are on the crystal's structure and ground state.", "A real form can lie above another if it is made at high pressure or temperature. DFT can also misrank two forms, as r²SCAN puts rutile above anatase, and hcp Co above bcc."], "caution": "The crystal's structure or ground state is in some doubt; see the notes after the results.", "values": {"band_gap_eV": 0.0, "band_gap_with_spin_orbit_eV": 0.0}, "measured": ["Measured: band gap 0 eV (ThCr2Si2 type, a metal, no gap).", "Measured: band gap 0 eV (a metal, no gap)."], "structure": {"cell": {"a": 4.657, "c": 10.967}, "sites": [["Sr", "2a", 0, 0, 0], ["Pd", "4d", 0, 0.5, 0.25], ["Sb", "4e", 0, 0, 0.3683]], "relaxed_in": "r²SCAN", "starting_structure": "a calculated one from the Materials Project"}, "ground_state": {"method": "r²SCAN", "program": "dft", "energy_above_hull_meV_per_atom": 12, "band_gap_eV": 0.0, "band_gap_with_spin_orbit_eV": 0.0, "magnetic_order": "none"}, "notes_on_the_results": {"notes": ["When HSE06 is made self-consistent with spin–orbit coupling, there is still no gap.", "The remaining notes are on the crystal's structure and ground state.", "The crystal lies 12 meV per atom above another structure of this formula, one from the Materials Project in space group P4/nmm."]}, "run_times": {"this_property": ["HSE06 single point with band energies (5 atoms, 147 k-points, bands at 6 k-points): 34 s on 16 vCPUs (AMD EPYC).", "r²SCAN+SOC single point with band energies (5 atoms, 243 k-points, with a search for the band edges): 51 s on 16 vCPUs (Intel Xeon).", "HSE06+SOC single point with band energies (5 atoms, 147 k-points, bands at 3 k-points): 2.5 min on 16 vCPUs (AMD EPYC).", "Together these used 62 vCPU-minutes."]}}